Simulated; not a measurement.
{"formula": "CsMnInTe3", "space_group": "C2/c", "property": "electric field gradients and quadrupole couplings", "method": {"name": "r²SCAN+rVV10", "program": "dft", "known_error": "In our tests on 74 crystals, none a known magnet or with a U, 83 quadrupole couplings lay typically 10% from the measured ones, but small ones can be far off, and in four salts with nearly degenerate d orbitals Fe's Mössbauer splittings were mostly 1.6 to 3 times too large."}, "notes": ["The gradients are for atoms at rest. Vzz is the tensor's principal value of largest size. A coupling is the size of eQVzz/h, for the isotope's tabulated quadrupole moment Q (Stone, IAEA, INDC(NDS)-0833, 2021). A site's number counts its element's sites in the structure's order.", "Spin–orbit coupling is left out, which can move the gradients at and beside In and Te. In our tests it moved some heavy elements' by next to nothing, and Bi's in Bi₂Se₃ by over half.", "The gradients are those of the magnetic state, whose order, uneven filling of the orbitals or slight distortion can give a site a gradient or an asymmetry that the structure's symmetry forbids. Where it makes a site's atoms differ, the largest is given. An NQR line leaves out the hyperfine field of that order, which would split it.", "The remaining notes are on the crystal's structure and ground state.", "Without a U, the gap in r²SCAN+rVV10 of a compound with moments on an open d shell can be several times too narrow.", "With spin–orbit coupling a gap in r²SCAN+rVV10 is usually too narrow, so it needn't be nearer the real one than the gap without.", "r²SCAN+rVV10 can choose the wrong magnetic order, or give one to a crystal that really has none."], "caution": "Some of these results are doubtful; see the notes after them.", "structure": {"cell": {"a": 12.407, "b": 12.407, "c": 24.315, "beta": 97.33}, "sites": [["Cs", "8f", 0.0823, 0.1874, 0.0793], ["Cs", "8f", 0.1678, 0.4374, 0.4209], ["Mn", "4e", 0, 0.0615, 0.25], ["Mn", "4e", 0, 0.5634, 0.25], ["Mn", "8f", 0.249, 0.1876, 0.75], ["In", "8f", 0.0316, 0.1875, 0.8765], ["In", "8f", 0.2182, 0.4375, 0.6229], ["Te", "8f", 0.075, 0.3123, 0.5509], ["Te", "8f", 0.0984, 0.4274, 0.1838], ["Te", "8f", 0.1189, 0.0522, 0.684], ["Te", "8f", 0.1315, 0.1975, 0.3162], ["Te", "8f", 0.1519, 0.323, 0.816], ["Te", "8f", 0.1745, 0.0628, 0.9491]], "relaxed_in": "r²SCAN+rVV10", "starting_structure": "a measured one from the Crystallography Open Database"}, "values": {"sites": {"Cs1": {"Vzz_1e21_V_per_m2": 4.3, "asymmetry": 0.75, "isotope": "133Cs", "quadrupole_coupling_size_MHz": 0.357, "highest_NQR_line_MHz": 0.072}, "Cs2": {"Vzz_1e21_V_per_m2": 4.3, "asymmetry": 0.74, "isotope": "133Cs", "quadrupole_coupling_size_MHz": 0.356, "highest_NQR_line_MHz": 0.072}, "Mn1": {"Vzz_1e21_V_per_m2": -1.15, "asymmetry": 0.66, "isotope": "55Mn", "quadrupole_coupling_size_MHz": 9.19, "highest_NQR_line_MHz": 2.57}, "Mn2": {"Vzz_1e21_V_per_m2": -1.15, "asymmetry": 0.66, "isotope": "55Mn", "quadrupole_coupling_size_MHz": 9.2, "highest_NQR_line_MHz": 2.58}, "Mn3": {"Vzz_1e21_V_per_m2": -1.15, "asymmetry": 0.66, "isotope": "55Mn", "quadrupole_coupling_size_MHz": 9.2, "highest_NQR_line_MHz": 2.57}, "In1": {"Vzz_1e21_V_per_m2": 1.86, "asymmetry": 0.99, "isotope": "115In", "quadrupole_coupling_size_MHz": 34.7, "highest_NQR_line_MHz": 5.3}, "In2": {"Vzz_1e21_V_per_m2": -1.63, "asymmetry": 0.92, "Vzz_axis": "at 32° to its shortest bond (to Te)", "isotope": "115In", "quadrupole_coupling_size_MHz": 30.5, "highest_NQR_line_MHz": 4.71}, "Te1": {"Vzz_1e21_V_per_m2": -36.2, "asymmetry": 0.51}, "Te2": {"Vzz_1e21_V_per_m2": 26.5, "asymmetry": 0.49}, "Te3": {"Vzz_1e21_V_per_m2": 26.5, "asymmetry": 0.48}, "Te4": {"Vzz_1e21_V_per_m2": 26.5, "asymmetry": 0.49}, "Te5": {"Vzz_1e21_V_per_m2": 26.5, "asymmetry": 0.48}, "Te6": {"Vzz_1e21_V_per_m2": -36.2, "asymmetry": 0.51}}}, "ground_state": {"method": "r²SCAN+rVV10", "program": "dft", "energy_above_hull_meV_per_atom": 3, "magnetic_order": "antiferromagnetic"}, "notes_on_the_results": {"notes": ["By Löwdin's projections, In1's p orbital along the axis of Vzz holds 0.58 electrons, and the two across it 0.60 each on average; In2's p orbital along the axis of Vzz holds 0.60 electrons, and the two across it 0.59 each on average. These counts move charge from anions to cations, so they compare only between sites with like neighbours, and to about 0.03 electron. In our tests an imbalance of under 0.2 electron followed the gradient poorly.", "Where the asymmetry is near 1, Vzz's sign and axis say little.", "The remaining notes are on the crystal's structure and ground state.", "The ground state's band edges weren't searched for again with spin–orbit coupling, so its gap with that may be too wide."]}, "run_times": {"this_property": ["r²SCAN+rVV10 single point with electric field gradients (48 atoms, 24 k-points, spin-polarised): 7.2 min on 16 vCPUs (Intel Xeon).", "r²SCAN+rVV10 single point (48 atoms, 24 k-points, spin-polarised): 12 min on 16 vCPUs (Intel Xeon).", "Together these used 5.0 vCPU-hours."]}}